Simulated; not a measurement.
{"formula": "LuTaO4", "space_group": "C2/c", "property": "electronic permittivity and Born charges", "method": {"name": "HSE06 perturbation theory, with the ions held, on the structure from r²SCAN", "program": "dft", "known_error": "In our tests of HSE06 on 19 crystals without moments, the electronic permittivity was typically 2% from the measured one, and at worst 35% too low."}, "notes": ["The indices and the reflectance, at normal incidence, hold well below the gap and above the vibrations, and the polarisability is by Clausius and Mossotti's relation. A single permittivity is a mean over directions, and the single index and the reflectance follow from the mean electronic permittivity. The principal indices are listed lowest first, and the birefringence is their spread.", "Tensors have x along a and y in the plane of a and b, and a Born tensor is that of the atom at its site's listed position, with a row for each direction of the field. An element's sites are numbered in the structure's order.", "The structure's stability wasn't tested in HSE06.", "The values leave out spin–orbit coupling.", "The remaining notes are on the crystal's structure and ground state.", "In a wide-gap oxide of Ti, V, Nb, Ta, Mo or W, the gap in r²SCAN is typically 0 to 15% below the measured edge of absorption, by our tests."], "values": {"electronic_permittivity": 4.16, "refractive_index": 2.04, "principal_refractive_indices": [1.999, 2.01, 2.11], "birefringence": 0.112, "reflectance_below_the_gap": 0.117, "electronic_polarisability_Å3_per_formula_unit": 8.7, "electronic_permittivity_tensor": [[4.3, 0, -0.22], [0, 4.04, 0], [-0.22, 0, 4.15]], "born_charges_e": [{"site": "Lu", "mean": 4.07, "tensor": [[4.29, 0, 0.02], [0, 3.79, 0], [0.34, 0, 4.12]]}, {"site": "Ta", "mean": 5.59, "tensor": [[5.88, 0, -0.8], [0, 5.45, 0], [-1.19, 0, 5.44]]}, {"site": "O1", "mean": -2.41, "tensor": [[-3.18, 0.91, 0.31], [0.92, -2.51, -0.51], [0.36, -0.42, -1.55]]}, {"site": "O2", "mean": -2.42, "tensor": [[-1.9, 0.22, 0.07], [0.15, -2.11, -0.49], [0.06, -0.57, -3.23]]}]}, "measured": ["Measured on LuTaO4 (M'-type fergusonite, P2/a, P2/c): electronic permittivity 4.18 (ceramic, 300 K, infrared reflectivity fit)."], "structure": {"cell": {"a": 6.919, "b": 10.831, "c": 5.025, "beta": 131.05}, "sites": [["Lu", "4e", 0, 0.1314, 0.25], ["Ta", "4e", 0, 0.6033, 0.25], ["O", "8f", 0.1612, 0.2888, 0.6608], ["O", "8f", 0.246, 0.4684, 0.2173]], "relaxed_in": "r²SCAN", "starting_structure": "a calculated one from the Materials Project"}, "ground_state": {"method": "r²SCAN", "program": "dft", "energy_above_hull_meV_per_atom": 0, "magnetic_order": "none"}, "run_times": {"this_property": ["HSE06 single point (12 atoms, 3×3×3 k-mesh): 15 s on 16 vCPUs (AMD EPYC).", "HSE06 DFPT permittivity and Born charges with their ground state (12 atoms, 3×3×3 k-mesh, 6×6×6 k-mesh for the field's response in a reduced basis, 3×3×3 k-mesh for the exact exchange in that response): 11 min on 16 vCPUs (AMD EPYC).", "Together these used 3.0 vCPU-hours."]}}